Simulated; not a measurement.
{"formula": "CsRb2HTe", "space_group": "P4/mmm", "property": "spin–orbit splittings at the band edges", "method": {"name": "r²SCAN with spin–orbit coupling", "program": "dft", "known_error": "In our tests on 11 semiconductors with no atom heavier than tellurium, r²SCAN's split-off energies were typically 5% under the measured ones (in Carrier and Wei, arXiv:cond-mat/0403409), while its gaps are usually too narrow, and its spin splittings have had only one test against measurement (Sakano et al., arXiv:1205.3005)."}, "notes": ["The bands, and so the gap, were made self-consistent with spin–orbit coupling, with no atom moved.", "The crystal has an inversion, which with time reversal keeps every level twofold, so no band's spins are split.", "The remaining notes are on the crystal's structure and ground state.", "The gap in r²SCAN+rVV10 is typically 20 to 30% too narrow, by our tests.", "With spin–orbit coupling a gap in r²SCAN+rVV10 is usually too narrow, so it needn't be nearer the real one than the gap without."], "structure": {"cell": {"a": 5.614, "c": 5.734}, "sites": [["Cs", "1a", 0, 0, 0], ["Rb", "2e", 0, 0.5, 0.5], ["H", "1b", 0, 0, 0.5], ["Te", "1c", 0.5, 0.5, 0]], "relaxed_in": "r²SCAN+rVV10", "starting_structure": "a calculated one from the Alexandria database"}, "values": {"r²SCAN_gap_without_the_coupling_eV": 2.75, "r²SCAN_gap_with_the_coupling_eV": 2.51, "valence_top_at": "Γ", "conduction_bottom_at": "A", "valence_split_off_energy_eV": 0.68, "valence_spin_splitting_meV": 0, "valence_spin_splitting_coefficient_α_eV_Å": 0, "conduction_spin_splitting_meV": 0, "conduction_spin_splitting_coefficient_α_eV_Å": 0}, "ground_state": {"method": "r²SCAN+rVV10", "program": "dft", "energy_above_hull_meV_per_atom": 17, "magnetic_order": "none"}, "notes_on_the_results": {"notes": ["Without the coupling, the valence edge at Γ has three levels within 153 meV. With it, the second pair of levels there lies 127 meV lower than the first, and the third 753 meV lower. That fits one threefold level which the crystal field has split, with a split-off energy of 677 meV, though the levels' orbitals weren't examined.", "Without the coupling, the conduction edge isn't a threefold level that lies clear of the other bands, so it gets no split-off energy."]}, "run_times": {"this_property": ["r²SCAN single point, 2 runs (5 atoms): 7 s (48 k-points) and 11 s (200 k-points) on 4 vCPUs (Intel Xeon).", "r²SCAN single point with band energies, 2 runs (5 atoms, 48 k-points): 12 s (bands at 6 k-points) and 14 s (bands at 43 k-points) on 4 vCPUs (Intel Xeon).", "r²SCAN+SOC single point with band energies (5 atoms, 48 k-points, with a search for the band edges over many further k-points): 8 s on 16 vCPUs (Intel Xeon).", "Together these used 5.1 vCPU-minutes."]}}